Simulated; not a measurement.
{"fragment": "CH2NC", "formula": "C2H2N", "covered_by": "Si*, 16 in the cell, or 15.3 a nm²", "face": "δ-Ni₂Si(100)", "about": "Part of a network of reactions for the thermal atomic layer deposition of Ni2Si on itself. The slab was cut from the crystal at rev-vdW-DF2's lattice (a = 5.016, b = 3.715, c = 7.040 Å), and is 6.9 Å thick, with its lowest 44% of atoms held and Ni outermost. In rev-vdW-DF2 it had the lowest surface energy, by only 1 to 3%, of 57 endings of 9 low-index faces that aren't polar, each in its smallest cell, at chemical potentials midway between those of the film's equilibria with its two neighbouring solids. In rev-vdW-DF2's tests of this slab with Cl, CO and an adatom, a finer k-mesh than the energies' moved an energy of adsorption by up to 0.007 eV (0.5%), a wider cell (where the site was the same) by 0.009 eV (0.7%), and more held layers by 0.07 eV (5.0%), where the percentages are of those energies' mean size. The film is taken to be this form of the crystal, though it may grow in another, or be amorphous.", "method": "Plane-wave PAW DFT in our DFT code. rev-vdW-DF2 made the structures and vibrations, from starts that learned potentials proposed, and r²SCAN+rVV10, optB88-vdW and RPBE are single points on those structures. optB88-vdW is close kin to rev-vdW-DF2, so their agreement shows little. RPBE has no dispersion, so it binds large fragments too weakly, to the slab and to each other. A star marks what is adsorbed. Energies are electronic, with no zero-point energy unless they say so. PET-MAD ran with D3 dispersion. The slab is Ni48Si24, with its lowest 32 atoms held, in a cell of 1.05 nm² by 25 Å, with a dipole correction. Its k-mesh is 2×2 shifted for structures and 3×3 for energies, which are extrapolated from a Gaussian smearing of 0.2 eV. Each energy had a search for lower electronic states. rev-vdW-DF2's also tested for a magnet, and the other methods have spin only where it found one. In a bond or a structure the slab's atoms are marked (s) and the layer's (l), and z is from the slab's highest atom under the layer alone. Atoms count as bonded within 1.22 times the sum of their covalent radii plus 0.1 Å, and hollows of different stacking aren't told apart. Wavenumbers are with the slab held still, so by the reduced mass the stretch of a bond to one of its atoms is too low, by up to about half where that atom is much the lighter. The layer is held still too, so the stretch of a heavy atom's bond to one of its light atoms can be several times too low. The layer serves as the surface. Its atoms stay near their places in the lowest arrangement found in which all touch the slab, and none of the slab's moves by over about 1.8 Å. Each energy is taken against that layer alone. Whatever the equation names is added to the whole layer. Whether such a layer would form, or last at a process's temperature, isn't tested here.", "the_layer_alone_in_rev-vdW-DF2": {"copies_by_their_bonds": {"Si to 3 Ni and 2 Si": 5, "Si to 1 Ni": 4, "Si to 2 Ni": 3, "Si to 2 Ni and 1 Si": 2, "Si to 3 Ni and 3 Si": 1, "Si to 3 Ni": 1}, "contacts_of_bonding_length_between_copies": {"Si–Si": 23}}, "known_errors": ["Against 9 binding energies of H, O and small molecules on Ru, Rh and Ir, derived from measurements, the mean absolute error was 0.33 eV (29% of the mean size) in rev-vdW-DF2, 0.49 (43%) in r²SCAN+rVV10, 0.33 (29%) in optB88-vdW and 0.29 (25%) in RPBE. In rev-vdW-DF2, all of them were too strong. RPBE's error is mostly that of NH₃ and two alkanes, which it binds too weakly or not at all. In rev-vdW-DF2, 7 differences between them of over 0.2 eV (0.61 on average) were 25% off, and 100% had the right sign. So rev-vdW-DF2 missed our pass mark (0.2 eV and 25%, with differences under 50% off and 85% right in sign). Trends between faces are barely tested. No measured case had a halogen, a precursor or a large ligand, or was on Mo or a compound.", "That check is of clean faces. Among spectators only two values were checked, water's binding among O on Ru and CO's barrier to burning among O on Rh (with 0.44 of a layer, against the measured 0.5), and the mean absolute error was 0.18 eV (20% of the mean size) in rev-vdW-DF2, 0.33 (37%) in r²SCAN+rVV10, 0.18 (21%) in optB88-vdW and 0.27 (30%) in RPBE. These are too few for a pass.", "A lower arrangement may exist. A fragment that is no step's reactant has seldom had such a start.", "Of 161 random states and tops on covered faces, a search twice as long from another seed found one lower by over 0.1 eV for 29 (18%), by 1.12 eV at most, and only a higher one for 25. It found one for 1 of the 2 that had none.", "In 14 random cases with no spin in the narrower cells, VASP's r²SCAN+rVV10 gave the saddles' heights over their two ends within 0.008 eV of this program's on average (1.0% of their mean size), and 0.04 eV at worst."], "search": "The learned potential PET-MAD relaxed 112 starts, and then 64 changes to the lowest. Another learned potential relaxed the lowest again, with more starts. DFT relaxed 3 of the proposed structures.", "reaction": "2 CH4(g) + NH3(g) → CH2NC* + 4.5 H2(g)", "its_energy_eV": {"covered": {"rev-vdW-DF2": 3.16, "r²SCAN+rVV10": 3.57, "optB88-vdW": 3.06, "RPBE": 4.14, "range": "1.08 eV, 31% of their mean size (0.51 eV without RPBE)", "signs": "agree"}, "clean": {"rev-vdW-DF2": 3.27, "r²SCAN+rVV10": 3.6, "optB88-vdW": 3.2, "RPBE": 4.1}}, "rise_from_the_clean_face_eV": {"rev-vdW-DF2": -0.11, "r²SCAN+rVV10": -0.03, "optB88-vdW": -0.14, "RPBE": 0.04, "range": "0.18 eV, of values near zero (0.11 eV without RPBE)", "signs": "differ, but only by RPBE's"}, "in_rev-vdW-DF2": {"bonded": "C to 2 Si; C to 1 Si", "bonded_on_the_clean_face": "C to 1 Ni (×2)", "bonds_to_the_slab_Å": {"C1–Si(l)": [1.88, 1.94], "C3–Si(l)": [1.95]}, "own_bonds_Å": {"C1–N2": 1.27, "N2–C3": 1.44, "C3–H4": 1.11, "C3–H5": 1.1}, "bader_charge_e": -1.82, "bader_charges_e": {"C1": -0.55, "N2": -1.08, "C3": -0.26, "H4": 0.02, "H5": 0.04}, "work_function_eV": {"the_layer_alone": 4.84, "with_it": 4.88}, "structure_Å": "C1 0.00 0.00 2.26; N2 0.37 -0.74 3.22; C3 1.67 -1.35 3.20; H4 2.48 -0.63 2.96; H5 1.89 -1.85 4.16; Si(l) 0.99 0.44 0.65; Si(l) -1.76 0.42 1.75; Si(l) 1.50 -2.70 1.81"}, "run_times": ["a search for a fragment's layers with the learned potential PET-MAD (97 atoms): 3,870 s on 16 vCPUs (AMD EPYC).", "anneals by molecular dynamics, and relaxations with a learned potential, and not DFT (88 atoms): 92 s on one shared H100.", "relaxations with a learned potential, and not DFT, 2 runs (88 to 93 atoms): 1 to 31 s each on one shared H100.", "rev-vdW-DF2 relaxation of a slab in our DFT code, 8 runs (88 to 93 atoms): 44 to 233 s each on 16 vCPUs (AMD EPYC, Intel Xeon).", "rev-vdW-DF2 single point on a slab in our DFT code, with a search for lower electronic states, 5 runs (88 to 93 atoms): 24 to 1,283 s each on 16 vCPUs (AMD EPYC, Intel Xeon).", "a search for a fragment's poses with the learned potential PET-MAD (93 atoms): 599 s on 16 vCPUs (AMD EPYC).", "r²SCAN+rVV10 single point on a slab in our DFT code, with a search for lower electronic states, 2 runs (88 to 93 atoms): 180 to 523 s each on 16 vCPUs (AMD EPYC, Intel Xeon).", "optB88-vdW single point on a slab in our DFT code, with a search for lower electronic states, 2 runs (88 to 93 atoms): 46 to 59 s each on 16 vCPUs (AMD EPYC).", "RPBE single point on a slab in our DFT code, with a search for lower electronic states, 2 runs (88 to 93 atoms): 42 to 48 s each on 16 vCPUs (AMD EPYC).", "rev-vdW-DF2 force constants of an adsorbate by finite differences in our DFT code (93 atoms): 489 s on 16 vCPUs (AMD EPYC)."]}